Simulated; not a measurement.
{"formula": "ScPtGa5", "space_group": "P4/mmm", "property": "relaxed structure and formation energy", "method": {"name": "r²SCAN", "program": "dft", "known_error": "On alloys and other crystals with few anions or none in our tests, it missed measured formation enthalpies by 0.05 eV per atom and volumes by 1.5% on average. Its competing phases and elements may have used any of our builds. Put on one zero, their energies agreed within 0.13 meV per atom in nine of ten, but about one magnetic run in fifty ended in another state."}, "notes": ["A learned potential took the relaxation's first steps, and DFT finished it. No distortion of lower symmetry was looked for, except any that an order of spins or orbitals brings, so the crystal may be unstable against one.", "The values with spin–orbit coupling rest on a further run, with no atom moved. All the others leave it out.", "The hull is built from a list of measured and predicted phases of these elements, in the same method. Most of those were relaxed by a learned potential and then loosely by DFT, which in a few left the potential's cell as it was.", "In our tests the cohesive energies of 22 transition metals missed by 0.4 eV per atom on average, and a compound carries its elements' errors in proportion.", "The states at the Fermi level are averaged over about 0.1 eV.", "A label such as Ga1 counts that element's sites, in the structure's order.", "The formation energy is relative to hcp Sc (ferromagnetic in r²SCAN, unlike the real metal; the moments lower that metal by about 40 meV per Sc atom), fcc Pt and α-Ga.", "Our list of phases has no other structure of this formula, so none was compared."], "structure": {"cell": {"a": 4.265, "c": 6.643}, "sites": [["Sc", "1a", 0, 0, 0], ["Pt", "1b", 0, 0, 0.5], ["Ga", "1c", 0.5, 0.5, 0], ["Ga", "4i", 0, 0.5, 0.2879]], "relaxed_in": "r²SCAN", "before_relaxation": {"source": "a calculated one from the Alexandria database", "space_group": "P4/mmm", "cell": {"a": 4.33, "c": 6.666}, "sites": [["Sc", "1a", 0, 0, 0], ["Pt", "1b", 0, 0, 0.5], ["Ga", "1c", 0.5, 0.5, 0], ["Ga", "4i", 0, 0.5, 0.2862]]}}, "values": {"formation_energy_eV_per_atom": -0.554, "energy_above_hull_meV_per_atom": 26, "cohesive_energy_eV_per_atom": 3.97, "band_gap_eV": 0.0, "states_at_fermi_level_per_eV_per_atom": 0.33, "unenhanced_sommerfeld_coefficient_mJ_per_K2_per_mol_of_atoms": 0.77, "density_g_per_cm3": 8.09, "volume_Å3_per_atom": 17.26, "magnetic_order": "none", "formation_energy_with_spin_orbit_eV_per_atom": -0.549, "band_gap_with_spin_orbit_eV": 0.0, "states_at_fermi_level_with_spin_orbit_per_eV_per_atom": 0.33, "dimensions_of_bonding": 3, "is_polar": false, "nearest_neighbours_Å": {"Pt–Ga": 2.56, "Ga–Ga": 2.82, "Sc–Ga": 2.86}, "neighbours": {"Sc": "12 Ga (8 at 2.86 and 4 at 3.02 Å) and 2 Pt at 3.32 Å", "Pt": "8 Ga at 2.56 Å and 2 Sc at 3.32 Å", "Ga1": "8 Ga at 2.86 Å and 4 Sc at 3.02 Å [cuboctahedron]", "Ga2": "2 Pt at 2.56 Å (113° apart), 7 Ga (1 at 2.82, 2 at 2.86 and 4 at 3.02 Å) and 2 Sc at 2.86 Å"}, "lowest_mixture_of_other_formulas": [{"formula": "ScPt2Ga7", "space_group": "I4/mmm", "share_of_atoms": 0.714, "formation_energy_eV_per_atom": -0.607, "structure_is_by_analogy": true}, {"formula": "ScGa3", "space_group": "Pm-3m", "share_of_atoms": 0.286, "formation_energy_eV_per_atom": -0.513, "structure_is_from": "the Materials Project"}], "energy_above_that_mixture_meV_per_atom": 26}, "notes_on_the_results": {"notes": ["The relaxed crystal is itself among the listed phases, one built by analogy with a form of ScNiGa₅.", "No lower state came from starting with parallel or opposed spins."]}, "run_times": {"relaxation_and_ground_state": ["The learned potential PET-MAD, first guess at the structure, which DFT may not use (7 atoms): 16 s on 4 vCPUs (AMD EPYC).", "r²SCAN single point, 9 runs: from 6 s (7 atoms, 256 k-points, light settings) to 27 s (14 atoms, 128 k-points, spin-polarised, light settings) on 4 vCPUs (AMD EPYC), summing to 2.1 min.", "r²SCAN relaxation (7 atoms, 288 k-points, 5 steps): 16 s on 4 vCPUs (AMD EPYC).", "r²SCAN single point with band energies (7 atoms, 384 k-points, bands at 186 k-points): 20 s on 4 vCPUs (AMD EPYC).", "r²SCAN single point with density of states (7 atoms, 245 k-points, 1,960-point k-mesh for the density of states): 11 s on 4 vCPUs (AMD EPYC).", "r²SCAN+SOC single point with density of states (7 atoms, 245 k-points, 1,960-point k-mesh for the density of states): 17 s on 16 vCPUs (AMD EPYC).", "Together these used 17 vCPU-minutes."]}}